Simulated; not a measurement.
{"formula": "Zr3Fe", "space_group": "C2/m", "property": "plasma frequency and Fermi velocity", "method": {"name": "r²SCAN", "program": "The DFT code and BoltzTraP2 26.3.1", "known_error": "In our tests on 28 metals, its plasma frequencies missed the measured ones by 13% in the median and were mostly too high, most of all in the magnets Fe and FeSn, at 1.7 and 2.6 times the measured."}, "notes": ["BoltzTraP2 interpolated the bands from 1334 irreducible k-points. The sums over the Fermi surface are at 300 K, without spin–orbit coupling. The plasma frequency is Drude's, unscreened. All electrons are taken to have one mean free path λ, which isn't calculated. Correlations that make electrons heavier are left out.", "These are the figures of the magnetic order that is given, and can change much with that order.", "The remaining notes are on the crystal's structure and ground state.", "r²SCAN puts the magnetic metals Cr, Fe and Co too low in energy beside many of their compounds, so one that has been made can seem unstable, most of all where that element is among its competing phases.", "r²SCAN can give a metal moments that are too large, or that the real one lacks, and can choose the wrong order."], "caution": "The crystal's structure or ground state is in some doubt; see the notes after the results.", "values": {"plasma_frequency_eV": 2.4, "rms_fermi_velocity_1e5_m_per_s": 2.19, "resistivity_times_mean_free_path_1e-16_ohm_m2": 20.3, "lowest_plasma_frequency_eV": 1.53, "highest_plasma_frequency_eV": 3.45, "resistivity_times_mean_free_path_along_best_axis_1e-16_ohm_m2": 10.7, "resistivity_times_mean_free_path_along_worst_axis_1e-16_ohm_m2": 41.4}, "structure": {"cell": {"a": 11.043, "b": 3.307, "c": 8.854, "beta": 91.85}, "sites": [["Zr", "4i", 0.0718, 0, 0.2599], ["Zr", "4i", 0.3594, 0, 0.4363], ["Zr", "4i", 0.3662, 0, 0.0535], ["Fe", "4i", 0.238, 0, 0.7635]], "relaxed_in": "r²SCAN", "starting_structure": "a measured one from the Crystallography Open Database"}, "ground_state": {"method": "r²SCAN", "program": "dft", "energy_above_hull_meV_per_atom": 77, "magnetic_order": "antiferromagnetic"}, "notes_on_the_results": {"notes": ["The plasma frequency is 3.45 eV along b, 1.75 at 17° from the normal to the ab plane and 1.53 at 17° from a, with a root mean square of 2.40.", "The resistivity times λ is 10.7 × 10⁻¹⁶ Ω m² along b, 32.6 at 24° from the normal to the ab plane and 41.4 at 24° from a, with a harmonic mean of 20.3.", "The remaining notes are on the crystal's structure and ground state.", "The crystal's relaxation began in space group Cmcm with 8 atoms in the primitive cell, and didn't keep that symmetry.", "Against the structure on which the magnetic orders were first compared, the lowest one's relaxation strains the crystal by up to 1.6% and shifts atoms by up to 0.12 Å."]}, "run_times": {"this_property": ["r²SCAN single point with band energies, 10 runs (16 atoms, 320 k-points, spin-polarised): from 86 s (bands at 180 k-points) to 3.7 min (bands at 444 k-points) on 16 vCPUs, summing to 25 min.", "BoltzTraP2, band interpolation and Boltzmann transport, 4 runs (16 atoms, 26 bands): from 4 s (64 irreducible k-points) to 13 s (1,334 irreducible k-points) on 4 vCPUs (AMD EPYC), summing to 26 s.", "Together these used 6.7 vCPU-hours."]}}